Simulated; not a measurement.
{"reaction": "Pb(OMe)4 → PbH(OMe)3 + HCHO", "what": "β-Hydride elimination from OMe in tetramethoxolead, in the gas", "ligands": {"OMe": "methoxo"}, "about": "Each species is calculated as one uncharged molecule in vacuum, in its lowest form found, whatever its form in a real solid, liquid or vapour. Molecules are chosen to fill series, and some have never been made.", "series": ["β-Hydride elimination from OMe in M(OMe)4, in the gas", "β-Hydride elimination from X in PbX4, in the gas"], "method": {"program": "The DFT code, in Gaussian basis sets, with all electrons and scalar relativity (X2C).", "structures": "Shapes, conformers and spins were searched with the learned potential OrbMol-v2. The lowest few of each spin were then relaxed in PBE0-D3(BJ), which also gave the harmonic vibrations. That used x2c-TZVPPall on C and H, and the energies' basis on other atoms.", "energies": "Single points on those structures, each with a search for lower electronic states, in x2c-TZVPPall (quadruple zeta from K on) with added diffuse functions, and with no counterpoise correction. Open shells are unrestricted, and so is a singlet where that lowers it. Each species has the spin that is lowest in ωB97M-V, which is the main method. ωB97M(2) is a double hybrid.", "CCSD(T)": "On restricted Hartree–Fock orbitals, in x2c-TZVPPall, plus MP2's change on going to x2c-QZVPPall with added diffuse functions. Hf to Hg instead have cc-pwCVTZ-PP and cc-pwCVQZ-PP, with core potentials. The valence is correlated, with any shells just under it, and the rest is frozen. It isn't extrapolated to a complete basis.", "thermal_terms": "An ideal gas at 1 bar, of rigid rotors with PBE0-D3(BJ)'s unscaled harmonic vibrations. The entropy of modes under about 100 cm⁻¹ is damped by Grimme's formula. Only one conformer counts, so entropies and free energies of floppy molecules are rough. All the methods share these terms, and the spin–orbit shift.", "charges_and_bond_orders": "Intrinsic charges and spin populations come from the DFT code's own form of intrinsic atomic orbitals, and bond orders are Wiberg–Mayer indices in similar orbitals.", "spin_orbit_coupling": "Its shift is that of self-consistent two-component PBE0, in a triple-zeta basis with spin–orbit core potentials on heavy atoms. A light degenerate radical has its first-order lowering instead, and a free F, Cl or Br atom has its hydride's shift plus that lowering (an atom's from the DFT code's built-in PBE atom)."}, "check_against_measurements": "This kind of step is unchecked, as the check had no such case. On 16 measured enthalpies of reductive elimination (of H2, CH4, SiH4 or a halogen, mostly from groups 13 and 14), ωB97M-V is off by a mean of 11 kJ/mol (3.7%), and passes the marks that were set beforehand.", "check_of_the_search": "Of 139 random reactions that were searched again, with 2.5 times the effort and other random starts, 0 of 263 species and 2 of 32 saddles came out over 4 kJ/mol lower. The largest fall in a barrier was 41 kJ/mol (13%). The reaction enthalpies moved by a mean of 0.1 kJ/mol (0.04%). That leaves out 1 whose repeat hadn't ended.", "products_less_reactants": {"enthalpy_at_298_K_kJ_per_mol": {"ωB97M-V": 45.9, "PBE0-D3(BJ)": 60.3, "r²SCAN-D4": 68.3, "ωB97M(2)": 54.8, "CCSD(T)": 51.4}, "agreement": "The 5 values agree on its sign. They span 22 kJ/mol, or 49% of ωB97M-V's.", "its_parts_kJ_per_mol": {"ωB97M-V electronic energy": 69.2, "spin–orbit shift": -2.9, "PBE0-D3(BJ) zero-point energy": -20.5, "heating to 298 K": 0.1}, "PBE0-D3(BJ)_entropy_at_298_K_J_per_mol_K": 141, "ωB97M-V_Gibbs_energy_at_1_bar_kJ_per_mol": {"298 K": 4, "500 K": -29, "700 K": -62}, "D3(BJ)_dispersion's_part_of_PBE0's_value_kJ_per_mol": 3.1}, "barrier": {"path": "One step, in the reactant's spin, in which a hydrogen moves from the ligand's β carbon to the centre, through a four-membered ring. No other mechanism was searched, and one may be faster.", "search": "It's the lowest found in 40 tries with the learned potential OrbMol-v2, refined in PBE0-D3(BJ). It was followed downhill to both sides in PBE0-D3(BJ) too.", "check_against_measurements": "This reaction counts as unchecked, as the check had too few cases like it. A check on 9 measured activation energies (of β-hydride elimination from alkyls of B, Al and Ga, and of the decay of SiH4, Si2H6 and GeH4) missed its marks, as only 5 gave a saddle in PBE0. With ωB97M-V added for such saddles, 9 of the same cases give one, and ωB97M-V is off by a mean of 10 kJ/mol (6.3%), and most on Si2H6, whose saddle lies under its products. Its changes between like molecules are 83% off, and too few are clear for a verdict.", "from_the_separate_reactants_to_the_saddle_without_tunnelling": {"enthalpy_at_298_K_kJ_per_mol": {"ωB97M-V": 189.0, "PBE0-D3(BJ)": 174.7, "r²SCAN-D4": 158.7, "ωB97M(2)": 191.6, "CCSD(T)": 190.2}, "agreement": "The 5 values agree on its sign. They span 33 kJ/mol, or 17% of ωB97M-V's.", "its_parts_kJ_per_mol": {"ωB97M-V electronic energy": 207.0, "spin–orbit shift": 0.6, "PBE0-D3(BJ) zero-point energy": -16.3, "heating to 298 K": -2.3}, "PBE0-D3(BJ)_entropy_at_298_K_J_per_mol_K": -11, "ωB97M-V_Gibbs_energy_at_1_bar_kJ_per_mol": {"298 K": 192, "500 K": 192, "700 K": 192}, "D3(BJ)_dispersion's_part_of_PBE0's_value_kJ_per_mol": -3.3}, "saddle_in_PBE0-D3(BJ)": {"imaginary_wavenumber_cm⁻¹": 800, "breaking": [{"bond": "C–H", "length_Å": 1.431, "order": 0.47}, {"bond": "Pb–O", "length_Å": 2.509, "order": 0.21}], "forming": [{"bond": "Pb–H", "length_Å": 1.981, "order": 0.34}], "moving_hydrogen's_intrinsic_charge_e": -0.08, "centre's_intrinsic_charge_e": 1.56, "atoms_Å": "Pb 0.000 0.000 0.000; C 2.681 -0.261 -1.363; O 2.034 -0.256 -0.106; H 3.749 -0.372 -1.149; H 2.522 0.665 -1.915; H 2.370 -1.107 -1.985; C -0.414 2.430 -1.086; O 0.350 1.704 -1.808; H -0.098 3.454 -0.823; H -0.466 1.910 0.245; H -1.511 2.352 -1.187; C -1.217 -0.900 -2.585; O -1.375 -0.949 -1.181; H -0.877 0.079 -2.937; H -0.513 -1.664 -2.933; H -2.201 -1.105 -3.014; C 0.343 -0.018 2.963; O -0.404 -0.627 1.938; H 0.194 1.068 3.008; H 1.416 -0.222 2.881; H -0.016 -0.437 3.908"}}, "rates": {"method": "Transition-state theory for this one path, with no tunnelling or recrossing. It's capped where the step or its reverse would outrun the collisions of hard spheres 5 Å across. It's the forward rate alone, in the high-pressure limit, so a small molecule at a reactor's pressure can be far slower, and a surface far faster. The rates aren't checked against measurements, and an error of 10 kJ/mol changes one 8-fold at 300 °C. The methods share their entropies, whose error can be tenfold too, and isn't in the spread.", "200 °C": {"log10_of_the_rate_per_s": {"ωB97M-V": -8.3, "PBE0-D3(BJ)": -6.7, "r²SCAN-D4": -4.9, "ωB97M(2)": -8.5, "CCSD(T)": -8.4}, "spread_across_methods_in_powers_of_ten": 3.6, "in_ωB97M-V": {"set_by": "the saddle", "ΔH_kJ_per_mol": 189, "log10_of_the_prefactor_of_exp(−ΔH/RT)_per_s": 12.6}}, "300 °C": {"log10_of_the_rate_per_s": {"ωB97M-V": -4.5, "PBE0-D3(BJ)": -3.2, "r²SCAN-D4": -1.7, "ωB97M(2)": -4.7, "CCSD(T)": -4.6}, "spread_across_methods_in_powers_of_ten": 3.0, "in_ωB97M-V": {"set_by": "the saddle", "ΔH_kJ_per_mol": 189, "log10_of_the_prefactor_of_exp(−ΔH/RT)_per_s": 12.7}}, "400 °C": {"log10_of_the_rate_per_s": {"ωB97M-V": -1.8, "PBE0-D3(BJ)": -0.7, "r²SCAN-D4": 0.6, "ωB97M(2)": -2.0, "CCSD(T)": -1.9}, "spread_across_methods_in_powers_of_ten": 2.5, "in_ωB97M-V": {"set_by": "the saddle", "ΔH_kJ_per_mol": 189, "log10_of_the_prefactor_of_exp(−ΔH/RT)_per_s": 12.9}}}, "species": [{"species": "Pb(OMe)4", "name": "tetramethoxolead", "formula": "C4H12O4Pb", "spin": "singlet", "starts_relaxed": {"by the learned potential": 32, "by DFT, until clearly higher": 3}, "in_PBE0-D3(BJ)": {"bonds_to_the_centre": [{"ligand": "OMe", "count": 4, "distances_Å": {"Pb–O": 2.058}, "bond_order": 0.7, "relaxed_force_constant_N_per_m": 253, "ligand's_intrinsic_charge_e": -0.41}], "angles_degrees": {"O–Pb–O": [106, 107, 116]}, "centre's_charge_e": {"intrinsic": 1.66, "Bader": 2.05}, "dipole_moment_D": 0.03, "highest_filled_level_eV": -7.8, "orbital_gap_eV": 4.72, "zero_point_energy_kJ_per_mol": 432.0, "entropy_at_298_K_J_per_mol_K": 532, "strongest_harmonic_infrared_bands_[cm⁻¹,km/mol]": [[508, 209], [1075, 646], [3005, 323], [3071, 115], [3090, 59]], "atoms_Å": "Pb 0.000 0.000 0.000; C 2.776 -0.178 -1.076; O 1.912 -0.753 -0.118; H 3.762 -0.625 -0.922; H 2.872 0.906 -0.964; H 2.462 -0.396 -2.103; C -1.024 2.753 -0.522; O 0.158 2.040 -0.222; H -1.739 2.742 0.309; H -1.527 2.381 -1.420; H -0.730 3.791 -0.701; C -1.824 -1.956 -1.317; O -1.302 -0.651 -1.455; H -1.056 -2.728 -1.446; H -2.319 -2.115 -0.354; H -2.568 -2.085 -2.108; C 0.097 -0.645 2.911; O -0.770 -0.644 1.796; H 0.373 0.368 3.224; H 1.014 -1.216 2.733; H -0.445 -1.118 3.734"}}, {"species": "PbH(OMe)3", "name": "hydridotrimethoxolead", "formula": "C3H10O3Pb", "spin": "singlet", "starts_relaxed": {"by the learned potential": 40, "by DFT, until clearly higher": 2}, "in_PBE0-D3(BJ)": {"bonds_to_the_centre": [{"ligand": "H", "count": 1, "distances_Å": {"Pb–H": 1.727}, "bond_order": 0.88, "relaxed_force_constant_N_per_m": 211, "ligand's_intrinsic_charge_e": -0.06}, {"ligand": "OMe", "count": 3, "distances_Å": {"Pb–O": 2.059}, "bond_order": 0.7, "relaxed_force_constant_N_per_m": 259, "ligand's_intrinsic_charge_e": -0.46}], "angles_degrees": {"H–Pb–O": [114], "O–Pb–O": [105]}, "centre's_charge_e": {"intrinsic": 1.43, "Bader": 1.81}, "dipole_moment_D": 0.06, "highest_filled_level_eV": -7.61, "orbital_gap_eV": 5.39, "zero_point_energy_kJ_per_mol": 341.4, "entropy_at_298_K_J_per_mol_K": 455, "strongest_harmonic_infrared_bands_[cm⁻¹,km/mol]": [[428, 144], [503, 143], [1086, 155], [1103, 242], [2996, 200]], "atoms_Å": "Pb 0.000 0.000 0.000; H -1.201 1.233 -0.140; C 2.982 0.038 0.236; O 1.906 0.644 -0.440; H 3.183 -0.976 -0.132; H 2.828 -0.015 1.320; H 3.873 0.645 0.052; C 0.811 -2.296 -1.738; O -0.316 -1.608 -1.247; H 1.574 -1.624 -2.147; H 1.282 -2.921 -0.968; H 0.473 -2.952 -2.544; C 0.515 -2.165 1.998; O 0.138 -0.813 1.887; H 1.584 -2.314 1.803; H -0.051 -2.821 1.326; H 0.312 -2.481 3.025"}}, {"species": "HCHO", "name": "formaldehyde", "formula": "CH2O", "smiles": "C=O", "spin": "singlet"}], "run_times": ["search over shapes, conformers and spins, with the learned potential OrbMol-v2, 3 runs (4 to 21 atoms): 12 to 237 s each on 4 vCPUs (AMD EPYC, Intel Xeon).", "PBE0-D3(BJ) relaxations and vibrations, in the DFT code, 2 runs (17 to 21 atoms): 319 to 519 s each on 8 vCPUs (AMD EPYC).", "single points in four functionals, with PBE0's charges and bond orders, in the DFT code, 3 runs (17 to 21 atoms): 155 to 410 s each on 8 vCPUs (AMD EPYC, Intel Xeon).", "PBE0-D3(BJ) relaxations and vibrations, in the DFT code (4 atoms): 8 s on 4 vCPUs (AMD EPYC).", "single points in four functionals, with PBE0's charges and bond orders, in the DFT code (4 atoms): 11 s on 4 vCPUs (AMD EPYC).", "PBE0 single points without and with spin–orbit coupling, in the DFT code, 3 runs (17 to 21 atoms): 12 to 21 s each on 8 vCPUs (AMD EPYC).", "CCSD(T) in a triple-zeta basis, and MP2 in a quadruple-zeta one, in the DFT code, 2 runs (21 atoms): 25 to 28 s each on one H200.", "CCSD(T) in a triple-zeta basis, and MP2 in a quadruple-zeta one, in the DFT code (17 atoms): 345 s on 16 vCPUs (AMD EPYC).", "PBE0 single points without and with spin–orbit coupling, in the DFT code (4 atoms): 3 s on 4 vCPUs (AMD EPYC).", "CCSD(T) in a triple-zeta basis, and MP2 in a quadruple-zeta one, in the DFT code (4 atoms): 4 s on 4 vCPUs (AMD EPYC).", "search for the saddle point, with the learned potential OrbMol-v2 (21 atoms): 744 s on 4 vCPUs (AMD EPYC).", "PBE0-D3(BJ) saddle search and vibrations, in the DFT code (21 atoms): 1,498 s on 8 vCPUs (AMD EPYC)."]}